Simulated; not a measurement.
{"formula": "Cu2ZnSiS4", "space_group": "Pmn2_1", "property": "self-trapping of a carrier as a small polaron", "of": {"carrier": "electron"}, "method": {"name": "r²SCAN supercell at one k-point, searched from several distortions in PBEsol, with the carrier's self-interaction avoided by taking its energy from an orbital of the distorted, neutral cell and its forces from a run with a twentieth of it, and corrected for the cell's size", "program": "VASP 6.6.1, with our DFT code for the permittivities, and pydefect 0.10.1 for the correction", "known_error": "In 34 cases in oxides and halides, of which only three were free holes, it agreed with measurement on whether a carrier traps itself."}, "notes": ["A starting distortion around a single atom was calculated for Zn, Si and Cu, and for no other element.", "Only a few of the crystal's bonds and sites were distorted, so a trap elsewhere isn't ruled out.", "The remaining notes are on the crystal's structure and ground state.", "r²SCAN puts Cu's and Ag's filled d levels too high, so such a compound's gap is typically 0.6 to 1.1 eV too narrow, and can close."], "caution": "Some of these results are doubtful; see the notes after them.", "structure": {"cell": {"a": 7.311, "b": 6.41, "c": 6.116}, "sites": [["Cu", "4b", 0.248, 0.1717, 0], ["Zn", "2a", 0, 0.3483, 0.4908], ["Si", "2a", 0, 0.6702, 0.9897], ["S", "2a", 0, 0.3553, 0.8738], ["S", "2a", 0, 0.6804, 0.3405], ["S", "4b", 0.2371, 0.8341, 0.8712]], "relaxed_in": "r²SCAN", "starting_structure": "a measured one from the Crystallography Open Database"}, "values": {"trapping_energy_eV": 0.0}, "ground_state": {"method": "r²SCAN", "program": "our DFT code", "energy_above_hull_meV_per_atom": 0, "magnetic_order": "none"}, "notes_on_the_results": {"notes": ["The supercell has 64 atoms, and its images lie 11.5 Å apart. In that cell, at one mean-value k-point, away from Γ, VASP relaxed three starting distortions with PBEsol, in which none bound the electron, and then the likeliest that hadn't stayed localised with r²SCAN. In r²SCAN, at that k-point, the undistorted cell's lowest empty orbital is 32% on S, 28% on Zn, 22% on Si and 18% on Cu, counting only what lies within spheres about the atoms, which would miss much of it if it is s-like.", "No self-trapped electron was found. Held on and around one Si (one with 4 S neighbours), it costs 0.3 eV more than a free one in PBEsol. From the likeliest other starting structure it spread too far to count as localised in both functionals, even when the forces that it exerts on the atoms were artificially increased. So the trapping energy is given as 0. A large polaron, wider than the cell, isn't ruled out.", "Another form of this crystal is 2 meV per atom lower, so this one may be unstable to a distortion that this supercell can't hold."]}, "run_times": {"this_property": ["Our DFT code, r²SCAN single point (16 atoms, 36 k-points): 14 s on 4 vCPUs (AMD EPYC).", "Our DFT code, r²SCAN DFPT Γ-point phonons, permittivity and Born charges with their ground state (16 atoms, 54 k-points, 54-point k-mesh for the density and further k-points of its own for the field's response): 68 s on 16 vCPUs (AMD EPYC).", "pydefect, finite-size charge corrections, 2 runs: 2 to 3 s each on 4 vCPUs (AMD EPYC)."]}}